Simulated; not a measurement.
{"formula": "Li2BeSiS4", "space_group": "I-4", "property": "refractive index and optical absorption", "method": {"name": "r²SCAN by independent particles, moved to HSE06's gap, without excitons, local fields, phonons or spin–orbit coupling", "program": "dft", "known_error": "In our tests on 54 crystals with direct gaps over 1.2 eV, it missed the refractive index measured below the gap by 3% on average, while Abbe numbers were about a quarter too high, and absorption near the edge was often only half the measured."}, "notes": ["The remaining notes are on the crystal's structure and ground state.", "The gap in r²SCAN is typically 20 to 30% too narrow, by our tests."], "structure": {"cell": {"a": 5.488, "c": 9.454}, "sites": [["Li", "2a", 0, 0, 0], ["Li", "2c", 0, 0.5, 0.25], ["Be", "2b", 0, 0, 0.5], ["Si", "2d", 0, 0.5, 0.75], ["S", "8g", 0.2033, 0.2516, 0.6226]], "relaxed_in": "r²SCAN", "starting_structure": "a calculated one from the Alexandria database"}, "values": {"refractive_index_at_long_wavelengths": 2.12, "electronic_permittivity": 4.48, "refractive_index_at_589_nm": 2.18, "refractive_index_at_589_nm_by_polarisation": {"across c": 2.17, "along c": 2.19}, "birefringence_at_long_wavelengths": 0.008, "birefringence_at_589_nm": 0.012, "abbe_number": 26, "onset_of_direct_absorption_at_1_per_μm_eV": 4.99, "onset_above_band_gap_eV": 0.75, "onset_of_direct_absorption_at_10_per_μm_eV": 5.4, "direct_absorption_at_589_nm_per_μm": 0, "efficiency_of_an_ideal_solar_cell_0.5_μm_thick_by_direct_absorption_percent": 0.0}, "ground_state": {"method": "r²SCAN", "program": "dft", "energy_above_hull_meV_per_atom": 0, "magnetic_order": "none"}, "notes_on_the_results": {"notes": ["Every transition is moved up by 0.57 eV, which makes the least direct gap 4.24 eV, as in HSE06. That is also its band gap.", "The transition across r²SCAN's least direct gap, at Γ, is forbidden or nearly so: its Kane energy 2|p|²/m is under 0.01 eV. The first transition at that point whose mean Kane energy is 1 eV or more lies 1.29 eV higher.", "Direct absorption that is under 1 per μm, but can still matter in a thick piece, begins at the least direct gap of 4.24 eV.", "Some polarisation reaches 1 per μm at 4.95 eV, and at 5.17 eV all of them do, a spread of 0.22 eV. By axis, it is first reached at 5.17 eV across c and 4.95 eV along c.", "Up to 11 eV, the mean ε₂, smoothed by 0.1 eV, has peaks of 10 at 6.9 eV and 9.0 at 8.2 eV.", "The onsets share the error of HSE06's gap. In our tests on crystals other than halides to which it gave 4 to 6 eV, HSE06 missed 14 measured band gaps by 0.4 eV on average, nearly always too narrow, and 28 edges of absorption by as much, either way."]}, "run_times": {"this_property": ["HSE06 single point with band energies (8 atoms, 32 k-points, bands at 5 k-points): 10 s on 16 vCPUs (Intel Xeon 6975P-C).", "r²SCAN single point with independent-particle optics (8 atoms, 5×5×5 k-mesh, 47 bands, k·p interpolation between the k-points): 12 s on 4 vCPUs (AMD EPYC).", "r²SCAN single point with independent-particle optics (8 atoms, 5×5×5 k-mesh, 1 k-point for the optics, 16 empty bands): 6 s on 4 vCPUs (AMD EPYC).", "Together these used 3.9 vCPU-minutes."]}}